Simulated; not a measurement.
{"formula": "Mn2CoGaN", "space_group": "C2/m", "property": "relaxed structure and formation energy", "method": {"name": "r²SCAN", "program": "dft", "known_error": "On magnetic metals in our tests, it missed measured formation enthalpies by 0.08 eV per atom and volumes by 2% on average. Its competing phases and elements may have used any of our builds. Put on one zero, their energies agreed within 0.13 meV per atom in nine of ten, but about one magnetic run in fifty ended in another state."}, "notes": ["A learned potential took the relaxation's first steps, and DFT finished it. No distortion of lower symmetry was looked for, except any that an order of spins or orbitals brings, so the crystal may be unstable against one.", "The hull is built from a list of measured and predicted phases of these elements, in the same method. Most of those were relaxed by a learned potential and then loosely by DFT, which in a few left the potential's cell as it was.", "In our tests the cohesive energies of 22 transition metals missed by 0.4 eV per atom on average, and a compound carries its elements' errors in proportion.", "The states at the Fermi level are averaged over about 0.1 eV.", "Our list of phases has no other structure of this formula, so none was compared.", "A non-collinear magnetic order, of which none was calculated, may be lower.", "r²SCAN can give a metal moments that are too large, or that the real one lacks, and can choose the wrong order."], "caution": "Some of these results are doubtful; see the notes after them.", "structure": {"cell": {"a": 5.546, "b": 5.507, "c": 3.864, "beta": 93.53}, "sites": [["Mn", "4e", 0.25, 0.25, 0], ["Co", "2c", 0, 0, 0.5], ["Ga", "2d", 0, 0.5, 0.5], ["N", "2a", 0, 0, 0]], "relaxed_in": "r²SCAN", "before_relaxation": {"source": "a calculated one from the Alexandria database", "space_group": "P4/mmm", "cell": {"a": 3.76, "c": 3.826}, "sites": [["Mn", "2e", 0, 0.5, 0.5], ["Co", "1a", 0, 0, 0], ["Ga", "1c", 0.5, 0.5, 0], ["N", "1b", 0, 0, 0.5]]}}, "values": {"formation_energy_eV_per_atom": -0.284, "energy_above_hull_meV_per_atom": 131, "cohesive_energy_eV_per_atom": 4.05, "band_gap_eV": 0.0, "states_at_fermi_level_per_eV_per_atom": 0.32, "unenhanced_sommerfeld_coefficient_mJ_per_K2_per_mol_of_atoms": 0.74, "density_g_per_cm3": 7.12, "volume_Å3_per_atom": 11.78, "magnetic_order": "antiferromagnetic", "kind_of_order_is_decided_in_this_method": true, "net_moment_μB_per_formula_unit": 0.0, "dimensions_of_bonding": 3, "is_polar": false, "nearest_neighbours_Å": {"Co–N": 1.93, "Mn–N": 1.95, "Mn–Ga": 2.69}, "neighbours": {"Mn": "2 N at 1.95 Å (180° apart), 4 Ga (2 at 2.69 and 2 at 2.81 Å), 4 Co (2 at 2.69 and 2 at 2.81 Å) and 4 Mn (2 at 2.75 and 2 at 2.77 Å)", "Co": "2 N at 1.93 Å (180° apart), 8 Mn (4 at 2.69 and 4 at 2.81 Å) and 4 Ga (2 at 2.75 and 2 at 2.77 Å)", "Ga": "8 Mn (4 at 2.69 and 4 at 2.81 Å) and 4 Co (2 at 2.75 and 2 at 2.77 Å) [cuboctahedron]", "N": "2 Co at 1.93 Å and 4 Mn at 1.95 Å [NCo₂Mn₄ octahedron]"}, "shortest_distances_of_other_pairs_Å": {"Co–Co": 3.86, "Ga–Ga": 3.86}, "lowest_mixture_of_other_formulas": [{"formula": "Mn3N2", "space_group": "I4/mmm", "share_of_atoms": 0.333, "formation_energy_eV_per_atom": -0.585, "structure_is_from": "the Materials Project"}, {"formula": "Mn2CoGa", "space_group": "Cmcm", "share_of_atoms": 0.311, "formation_energy_eV_per_atom": -0.277, "structure_is_from": "our own calculations"}, {"formula": "Mn4Co11Ga5", "space_group": "R-3m", "share_of_atoms": 0.222, "formation_energy_eV_per_atom": -0.213, "structure_is_by_analogy": true}, {"formula": "GaN", "space_group": "P6_3mc", "share_of_atoms": 0.133, "formation_energy_eV_per_atom": -0.653, "structure_is_from": "the Materials Project"}], "energy_above_that_mixture_meV_per_atom": 131}, "notes_on_the_results": {"notes": ["The crystal's relaxation began in space group P4/mmm with 5 atoms in the primitive cell, and didn't keep that symmetry.", "The formation energy is relative to antiferromagnetic δ-Mn (lower in r²SCAN than its usual form), ferromagnetic fcc Co (lower in r²SCAN than its usual form), α-Ga and N₂ molecules.", "Against the structure on which the magnetic orders were first compared, the lowest one's relaxation strains the crystal by up to 4.2%."]}, "run_times": {"relaxation_and_ground_state": ["The learned potential PET-OMat, first guess at the structure, which DFT may not use (5 atoms): 8 s on 4 vCPUs (AMD EPYC).", "r²SCAN single point, 15 runs: from 7 s (5 atoms, 180 k-points, spin-polarised) to 32 s (5 atoms, 2,000 k-points, spin-polarised) on 4 vCPUs (AMD EPYC), summing to 3.8 min.", "r²SCAN single point, 8 runs (spin-polarised): from 8 s (10 atoms, 7×7×7 k-mesh, light settings) to 36 s (20 atoms, 500 k-points) on 16 vCPUs (AMD EPYC), summing to 2.2 min.", "r²SCAN relaxation (5 atoms, 686 k-points, spin-polarised, 6 steps): 22 s on 4 vCPUs (AMD EPYC).", "r²SCAN relaxation, 5 runs (spin-polarised): from 11 s (5 atoms, 640 k-points, 5 steps) to 40 s (20 atoms, 196 k-points, 7 steps) on 16 vCPUs (AMD EPYC), summing to 1.7 min.", "r²SCAN single point with band energies (10 atoms, 10×10×10 k-mesh, bands at 476 k-points, spin-polarised): 43 s on 16 vCPUs (AMD EPYC).", "Together these used 91 vCPU-minutes."]}}